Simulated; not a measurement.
{"formula": "C16H16ClNO4", "space_group": "Cc", "property": "band gap", "method": {"name": "HSE06, without phonons or spin–orbit coupling, but for the values that name the coupling", "program": "dft", "known_error": ""}, "notes": ["HSE06's band edges were sought on its k-mesh, at points where the ground state's bands lie at or near their edges, and where its own levels pointed to a narrower gap. So a place that symmetry doesn't fix is usually taken from those bands, and is only rough.", "Coordinates of k are in the reciprocal axes of the conventional cell."], "values": {"band_gap_eV": 3.97, "gap_type": "direct", "valence_top_at": "near k = (0.44, 0, −0.56)", "conduction_bottom_at": "near k = (0.44, 0, −0.56)", "least_direct_gap_eV": 3.97, "band_gap_with_spin_orbit_eV": 3.97}, "structure": {"cell": {"a": 9.145, "b": 25.448, "c": 6.933, "beta": 111.34}, "sites": [["C", "4a", 0, 0.0474, 0], ["C", "4a", -0.0075, 0.3973, 0.7584], ["C", "4a", -0.0087, 0.3526, 0.8731], ["C", "4a", 0.0536, 0.1504, 0.1468], ["C", "4a", 0.0496, 0.2449, 0.0765], ["C", "4a", 0.0852, 0.1075, 0.2801], ["C", "4a", 0.0858, 0.201, 0.2282], ["C", "4a", 0.1329, 0.4238, 0.7943], ["C", "4a", 0.131, 0.334, 0.0208], ["C", "4a", 0.1445, 0.1156, 0.4947], ["C", "4a", 0.1478, 0.2095, 0.4417], ["C", "4a", 0.1762, 0.1665, 0.5753], ["C", "4a", 0.272, 0.4064, 0.9435], ["C", "4a", 0.2709, 0.3612, 0.0545], ["C", "4a", 0.3137, 0.0479, 0.6662], ["C", "4a", 0.2986, 0.2194, 0.869], ["H", "4a", 0.0083, 0.1453, -0.019], ["H", "4a", 0.0742, 0.0647, 0.9237], ["H", "4a", 0.1709, 0.249, 0.5027], ["H", "4a", 0.2418, 0.2839, 0.2629], ["H", "4a", 0.209, 0.25, 0.8272], ["H", "4a", 0.3142, 0.0137, 0.7605], ["H", "4a", 0.3244, 0.0356, 0.5214], ["H", "4a", 0.3469, 0.2144, 0.0363], ["H", "4a", 0.3802, 0.4276, 0.9711], ["H", "4a", 0.3798, 0.3461, 0.1657], ["H", "4a", 0.4111, 0.074, 0.7502], ["H", "4a", 0.3921, 0.2303, 0.8142], ["H", "4a", 0.3808, 0.437, 0.4321], ["H", "4a", 0.3844, 0.0889, 0.1412], ["H", "4a", 0.3821, 0.1676, 0.3474], ["H", "4a", 0.4986, 0.495, 0.4822], ["O", "4a", 0.0632, 0.0568, 0.2185], ["O", "4a", 0.1664, 0.0741, 0.6263], ["O", "4a", 0.2336, 0.1698, 0.7843], ["O", "4a", 0.4478, 0.2594, 0.4016], ["N", "4a", 0.1378, 0.2891, 0.1421], ["Cl", "4a", 0.1372, 0.4792, 0.6494]], "relaxed_in": "r²SCAN+rVV10", "starting_structure": "a measured one from the Crystallography Open Database"}, "ground_state": {"method": "r²SCAN+rVV10", "program": "dft", "energy_above_hull_meV_per_atom": 265, "band_gap_eV": 3.19, "magnetic_order": "none"}, "notes_on_the_results": {"notes": ["The conduction bands are as low at a point near k = (0.12, 0.07, 0.38), to within 0.01 eV.", "Spin–orbit coupling doesn't change the gap in r²SCAN on this structure, and so is taken not to change HSE06's."]}, "run_times": {"this_property": ["HSE06 single point with band energies (76 atoms, 6 k-points, bands at 8 k-points): 2.2 min on 16 vCPUs (Intel Xeon).", "r²SCAN single point, 2 runs (76 atoms): 19 s (15 k-points) and 37 s (48 k-points) on 16 vCPUs (Intel Xeon).", "r²SCAN single point with band energies, 2 runs (76 atoms, 15 k-points): 72 s (bands at 66 k-points) and 80 s (bands at 55 k-points) on 16 vCPUs (Intel Xeon).", "r²SCAN+SOC single point with band energies (76 atoms, 15 k-points, with a search for the band edges over many further k-points): 4.8 min on 16 vCPUs (Intel Xeon).", "Together these used 2.8 vCPU-hours.", "Of these, the runs added for a study of the band edges with spin–orbit coupling (methods run: r²SCAN, r²SCAN+SOC) used 2.2 vCPU-hours.", "A calculation may also rest on runs that weren't added for it."]}}